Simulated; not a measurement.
{"formula": "ZrPd5P", "space_group": "P4/mmm", "property": "Bader charges", "method": {"name": "r²SCAN, with Bader's analysis of the density", "program": "our DFT code", "known_error": "In our tests on over 100 crystals, our DFT code's and VASP's mean charges of an element differed by 0.01 e in the median, and by about 0.3 e at most, in perchlorates, where our DFT code's match a calculation with all the electrons."}, "notes": ["Sites are numbered by element in the order of the structure's list, and are given only where an element's atoms differ by 0.05 e or more.", "A Bader charge is not an oxidation state: in a salt it's usually smaller, and in an alloy it also counts how the atoms share the space.", "Our own script averages the atoms' charges, and gives any maximum of the density on a bond between two like atoms of a non-metal or metalloid to those atoms.", "Electrons between the atoms, as in an electride, count as an atom's unless the density has a maximum there."], "values": {"mean_charges_e": {"Zr": 1.84, "Pd": -0.36, "P": -0.06}, "charges_of_unlike_sites_e": {"Pd1": -0.6, "Pd2": -0.3}, "mean_basin_volumes_Å3": {"Zr": 12.5, "Pd": 16.8, "P": 13.2}}, "structure": {"cell": {"a": 3.982, "c": 6.918}, "sites": [["Zr", "1a", 0, 0, 0], ["Pd", "1c", 0.5, 0.5, 0], ["Pd", "4i", 0, 0.5, 0.2934], ["P", "1d", 0.5, 0.5, 0.5]], "relaxed_in": "r²SCAN", "starting_structure": "a calculated one from the Alexandria database"}, "ground_state": {"method": "r²SCAN", "program": "our DFT code", "energy_above_hull_meV_per_atom": 0, "magnetic_order": "none"}, "run_times": {"this_property": ["Our DFT code, r²SCAN single point with Bader charges (7 atoms, 810 k-points): 24 s on 4 vCPUs (AMD EPYC)."]}}